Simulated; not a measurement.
{"formula": "YTiSb", "space_group": "I4/mmm", "property": "electric field gradients and quadrupole couplings", "method": {"name": "r²SCAN", "program": "dft", "known_error": "In our tests on 74 crystals, none a known magnet or with a U, 83 quadrupole couplings lay typically 10% from the measured ones, but small ones can be far off, and in four salts with nearly degenerate d orbitals Fe's Mössbauer splittings were mostly 1.6 to 3 times too large."}, "notes": ["The gradients are for atoms at rest. Vzz is the tensor's principal value of largest size. A coupling is the size of eQVzz/h, for the isotope's tabulated quadrupole moment Q (Stone, IAEA, INDC(NDS)-0833, 2021).", "Spin–orbit coupling is left out, which can move the gradients at and beside Sb. In our tests it moved some heavy elements' by next to nothing, and Bi's in Bi₂Se₃ by over half.", "The gradients are those of the magnetic state, whose order, uneven filling of the orbitals or slight distortion can give a site a gradient or an asymmetry that the structure's symmetry forbids. Where it makes a site's atoms differ, the largest is given. An NQR line leaves out the hyperfine field of that order, which would split it.", "The remaining notes are on the crystal's structure and ground state.", "r²SCAN can give a metal moments that are too large, or that the real one lacks, and can choose the wrong order."], "caution": "Some of these results are doubtful; see the notes after them.", "structure": {"cell": {"a": 4.255, "c": 15.815}, "sites": [["Y", "4e", 0, 0, 0.1713], ["Ti", "4c", 0, 0.5, 0], ["Sb", "4e", 0, 0, 0.3721]], "relaxed_in": "r²SCAN", "starting_structure": "a calculated one from the Alexandria database"}, "values": {"sites": {"Y": {"Vzz_1e21_V_per_m2": -3.15, "asymmetry": 0.2}, "Ti": {"Vzz_1e21_V_per_m2": -2.88, "asymmetry": 0.2, "isotope": "49Ti", "quadrupole_coupling_size_MHz": 17.2, "highest_NQR_line_MHz": 3.67}, "Sb": {"Vzz_1e21_V_per_m2": 2.71, "asymmetry": 0.42, "Vzz_axis": "along c (towards a neighbouring Y)", "isotope": "121Sb", "quadrupole_coupling_size_MHz": 35.6, "highest_NQR_line_MHz": 10.3}}}, "ground_state": {"method": "r²SCAN", "program": "dft", "energy_above_hull_meV_per_atom": 54, "magnetic_order": "antiferromagnetic"}, "notes_on_the_results": {"notes": ["By Löwdin's projections, Sb's p orbital along the axis of Vzz holds 1.33 electrons, and the two across it 1.32 each on average. These counts move charge from anions to cations, so they compare only between sites with like neighbours, and to about 0.03 electron. In our tests an imbalance of under 0.2 electron followed the gradient poorly.", "At Y and Ti, a coarser mesh of k-points may change the gradient by up to a quarter, or by 0.04 × 10²¹ V/m² where it is small."]}, "run_times": {"this_property": ["r²SCAN single point with electric field gradients, 2 runs (12 atoms, spin-polarised): 25 s (320 k-points) and 70 s (672 k-points) on 16 vCPUs (AMD EPYC).", "r²SCAN single point (12 atoms, 320 k-points, spin-polarised): 27 s on 16 vCPUs (AMD EPYC).", "Together these used 33 vCPU-minutes."]}}